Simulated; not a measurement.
{"film": "amorphous In–Ga–Zn oxide (In:Ga:Zn = 5:1:3)", "defect": "one added H", "method": "Plane-wave PAW DFT in VASP 6.6.1, with the potentials In_d, Ga_d_GW, Zn, O and H, at 450 eV, in a periodic amorphous cell of about 72 metal atoms, made self-consistent at the one k-point (¼, ¼, ¼). Each run begins with a rough one in PBEsol, which in a charged cell gives a BRMIX warning, as it starts from neutral atoms. Every run is a single point at a structure that r²SCAN relaxed in our DFT code, in a cell that a learned potential had quenched. A defect's structure is a minimum from a search about one site. It needn't be the lowest there, nor its charge the stable one. The cell has one defect for about 100 O, and a uniform background cancels any charge. Its O are matched to the perfect film's by the least movement, which also names any vacant site, and a distance from the defect is from the nearest of that site and its H. r²SCAN and LAK are meta-GGAs, and HSE06 is a screened hybrid. A quadrupole coupling, as NMR sees it, is C_Q = eQV_zz/h, where V_zz is the largest principal value in size of the electric field gradient at the nucleus, with the atoms at rest and no spin. η is that tensor's asymmetry, from 0 to 1, and near 1 the sign of C_Q means little. Q is 2.85783 for ²H, −25.58 for ¹⁷O, 772 for ¹¹⁵In, 107 for ⁷¹Ga and 122 for ⁶⁷Zn, in mb (Pyykkö, Mol. Phys. 116, 1328, 2018), the last good to 8%. The cores are frozen, so their polarisation is left out. The atoms described are any H, any hydroxyl's O, the nearest metal to any H on metal and, where electrons are trapped, the nearby metal or pair of metals whose spheres gain most s electrons in r²SCAN. Beside an H, those must also match the metals that hold the electrons in our DFT code. If that leaves no O or no metal, the most changed one is added, which is that within 4 Å whose 1s level the defect moves most, up or down. In, Ga and Zn count as bonded to O within 2.65, 2.35 and 2.5 Å, and to H within 2.45, 2.2 and 2.25, and H to O within 1.3.", "film's_making": "The film is modelled by 6 cubic, periodic and stoichiometric cells of 168 atoms, with no surface and no hydrogen of their own. A learned potential cooled each from a melt, at 10 K/ps from 1,900 to 700 K, at no pressure. 2 more of this film's cells were dropped for beginning to crystallise. r²SCAN relaxed the cells to zero pressure, though a cube keeps a shear stress of about 1 GPa, and aged them: it put a vacancy (neutral, and +2) or a proton at each O, or a hydride beside each metal atom, relaxed, undid that and relaxed again, and kept any form that was over 0.04 eV lower with no O–O or metal–metal bond. A wider search can still find lower ones. A sputtered or ALD film isn't made so, and its structure may differ.", "known_errors": "Against PySCF's r²SCAN with all electrons in 11 small molecules, the gradients at In, Ga and Zn were on average 10 to 12% too small with the usual potentials, and 2 to 4% with semicore ones, which free the next s and p shells. With either they were about 4% too small at O, and 3% too large at H. In four cells of amorphous InGaZnO₄, semicore potentials raised In's by 10%, Ga's by 9% and Zn's by 4%. No value here is corrected for that. In five defects' cells with the usual potentials, a cutoff of 600 eV or four k-points moved an element's in r²SCAN by under 1% on average. No larger cell was tried, and no second code has repeated a film.", "lab_check": "Against seven measured couplings of Zn, Ga and O in crystalline oxides and hydroxides, r²SCAN's median miss was 20%, which misses our bar of 15%, LAK's 20% and HSE06's 18%. r²SCAN's were 20 to 26% too small at three Ga, 43% at the one Zn, and up to 17% too large at three O. With semicore potentials, which we tried afterwards, its median miss was 18%. We found none at In or H, or in a film.", "series": "Quadrupole couplings: added H atoms in amorphous In–Ga–Zn oxide (In:Ga:Zn = 5:1:3)", "cell": {"name": "cell 3, site 105", "atoms_with_no_defect": "In40 Ga8 Zn24 O96", "side_Å": 12.96, "film's_density_g/cm³": 6.31}, "charge": "+1", "hydrogen_is": "a hydroxyl", "atoms_within_4_Å_of_the_defect_or_described_below,_by_their_numbers_in_this_cell,_xyz_in_Å": "H 168: 0.00 0.00 0.00; O 135: -0.12 -0.96 0.06; O 105: 0.06 1.70 -1.77; Zn 54: -1.56 0.68 -1.97; O 147: 2.08 1.85 -0.02; In 26: -0.47 -1.53 2.28; Zn 61: -2.17 -1.74 -0.43; In 9: 0.54 -1.88 -2.16; O 149: -2.89 0.15 -0.58; Ga 41: 0.37 2.93 -0.42; O 155: 1.68 -0.78 2.38; O 103: -0.45 2.72 1.22; Zn 70: 2.56 0.52 -1.53; O 116: -1.40 -1.24 -2.45; Zn 65: 2.13 -2.25 0.84; In 28: 2.87 0.59 1.46; Zn 49: -2.94 0.83 1.17; O 133: -2.03 -0.06 2.57; O 113: 3.23 -0.84 -0.15; O 85: 1.29 -3.27 -0.75; O 95: -1.76 -2.95 1.05; O 152: 1.91 -0.54 -3.01; O 101: 0.70 -3.29 1.96", "about_this_form": ["The film doesn't go back once this defect is undone, so its changes include a lasting rearrangement."], "nuclei": [{"nucleus": "²H of atom 168", "is": "a hydroxyl's H", "neighbours_(and_how_many_O_each_metal_has)": "nearest O at 0.969 and 2.45 Å; its O has Zn at 2.25 Å (5 O), In at 2.33 Å (6 O), In at 2.48 Å (5 O)", "C_Q_MHz": {"r²SCAN": 0.298, "LAK": 0.299, "HSE06": 0.299}, "η": {"r²SCAN": 0.02, "LAK": 0.02, "HSE06": 0.02}}, {"nucleus": "¹⁷O of atom 135", "is": "a hydroxyl's O", "neighbours_(and_how_many_O_each_metal_has)": "Zn at 2.25 Å (5 O), In at 2.33 Å (6 O), In at 2.48 Å (5 O); H at 0.969 Å", "from_the_defect_Å": 0.97, "in_the_perfect_film": "Zn at 2.02 Å (4 O), Zn at 2.06 Å (4 O), In at 2.20 Å (6 O)", "moved_from_there_Å": 0.43, "in_the_perfect_film_in_r²SCAN": {"C_Q_MHz": -2.12, "η": 0.34}, "C_Q_MHz": {"r²SCAN": -6.73, "LAK": -7.04, "HSE06": -6.72}, "η": {"r²SCAN": 0.53, "LAK": 0.49, "HSE06": 0.56}}, {"nucleus": "⁶⁷Zn of atom 54", "is": "the most changed metal within 4 Å", "neighbours": "O at 1.93, 1.96, 1.99 and 2.00 Å; nearest metal Zn at 2.94 Å", "from_the_defect_Å": 2.61, "in_the_perfect_film": "O at 1.94, 1.94, 1.97 and 2.00 Å; nearest metal Zn at 2.91 Å", "moved_from_there_Å": 0.03, "in_the_perfect_film_in_r²SCAN": {"C_Q_MHz": 12.3, "η": 0.89}, "C_Q_MHz": {"r²SCAN": 17.0, "LAK": 17.4, "HSE06": 17.4}, "η": {"r²SCAN": 0.79, "LAK": 0.78, "HSE06": 0.83}}], "other_atoms_within_4_Å": {"columns": "the atom (and its neighbours), its distance from the defect in Å, C_Q in MHz in the perfect film in r²SCAN, the same here in r²SCAN, LAK and HSE06, and η here in r²SCAN", "rows": ["O 105 (GaZn2) 2.45 4.31 4.55 4.40 4.63 0.37", "O 147 (In2GaZn) 2.79 -2.43 -2.38 -2.20 -2.56 0.34", "In 26 (6 O) 2.79 255 250 246 264 0.35", "Zn 61 (5 O, was 4 O) 2.82 36.8 -22.2 -22.8 -23.0 0.96", "In 9 (5 O, was 4 O) 2.91 -285 173 173 184 0.92", "O 149 (InZn3) 2.95 -4.23 1.80 1.66 1.89 0.83", "Ga 41 (5 O) 2.99 -14.3 15.9 16.2 16.6 0.85", "O 155 (In3Zn) 3.01 3.21 3.16 2.85 3.43 0.55", "O 103 (In2Ga, was In2GaZn) 3.02 2.07 3.26 2.94 3.47 0.16", "Zn 70 (4 O) 3.03 23.2 23.5 24.0 23.9 0.56", "O 116 (In2Zn2, was In2Zn) 3.08 5.34 -3.21 -2.95 -3.48 0.86", "Zn 65 (5 O) 3.21 16.8 16.2 16.6 16.3 0.36", "In 28 (5 O) 3.27 -173 -149 -147 -156 0.84", "Zn 49 (4 O) 3.27 11.2 28.5 29.1 29.1 0.80", "O 133 (InGaZn, was In2GaZn) 3.28 -2.75 4.56 4.21 4.77 0.40", "O 113 (InZn3) 3.35 2.14 2.01 1.83 2.17 0.87", "O 85 (In2Zn2) 3.59 -2.28 -1.63 -1.62 -1.73 0.92", "O 95 (In2Zn2) 3.59 2.29 2.46 2.48 2.50 0.90", "O 152 (In2Zn2) 3.61 -2.79 -2.66 -2.53 -2.86 0.82", "O 101 (In2Zn2) 3.89 -2.53 -2.68 -2.46 -2.90 0.74"]}, "run_times": ["r²SCAN ground state, with core levels and field gradients, in VASP, 2 runs (168 to 169 atoms): 543 to 642 s each on 16 vCPUs (Intel Xeon).", "LAK ground state, with core levels and field gradients, in VASP (169 atoms): 807 s on 16 vCPUs (AMD EPYC).", "HSE06 ground state, with core levels and field gradients, in VASP (169 atoms): 2,521 s on 16 vCPUs (AMD EPYC)."]}